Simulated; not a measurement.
{"formula": "CsAlSnF6", "space_group": "Cm", "property": "relaxed structure and formation energy", "method": {"name": "r²SCAN", "program": "dft", "known_error": "On oxides and halides in our tests, it missed measured formation enthalpies by 0.07 eV per atom and volumes by 1% on average. Its competing phases and elements may have used any of our builds. Put on one zero, their energies agreed within 0.13 meV per atom in nine of ten, but about one magnetic run in fifty ended in another state."}, "notes": ["The values with spin–orbit coupling rest on a further run, with no atom moved. All the others leave it out.", "The hull is built from a list of measured and predicted phases of these elements, in the same method. Most of those were relaxed by a learned potential and then loosely by DFT, which in a few left the potential's cell as it was.", "A label such as F1 counts that element's sites, in the structure's order.", "The formation energy is relative to bcc Cs, fcc Al, grey Sn and F₂ molecules.", "The gap of a halide in r²SCAN is typically 25 to 35% too narrow, by our tests."], "structure": {"cell": {"a": 9.471, "b": 5.707, "c": 5.865, "beta": 90.2}, "sites": [["Cs", "2a", 0, 0, 0], ["Al", "2a", 0.3453, 0, 0.4211], ["Sn", "2a", 0.6579, 0, 0.5085], ["F", "2a", 0.2142, 0, 0.6292], ["F", "2a", 0.5026, 0, 0.223], ["F", "4b", 0.2567, 0.229, 0.2598], ["F", "4b", 0.4526, 0.219, 0.5662]], "relaxed_in": "r²SCAN", "before_relaxation": {"source": "a calculated one from the Alexandria database", "space_group": "P1", "cell": {"a": 5.625, "b": 5.691, "c": 5.892, "alpha": 89.8, "beta": 89.96, "gamma": 61.9}, "sites": [["Cs", "1a", 0, 0, 0], ["Al", "1a", 0.3234, 0.3629, 0.5761], ["Sn", "1a", 0.6616, 0.6483, 0.4938], ["F", "1a", 0.017, 0.5013, 0.7556], ["F", "1a", 0.1468, 0.2734, 0.372], ["F", "1a", 0.2081, 0.6947, 0.4471], ["F", "1a", 0.464, 0.0439, 0.726], ["F", "1a", 0.5069, 0.4883, 0.7763], ["F", "1a", 0.6297, 0.2523, 0.4056]]}}, "values": {"formation_energy_eV_per_atom": -3.209, "energy_above_hull_meV_per_atom": 28, "cohesive_energy_eV_per_atom": 4.63, "band_gap_eV": 4.96, "gap_is_direct": false, "least_direct_gap_eV": 5.53, "density_g_per_cm3": 4.11, "volume_Å3_per_atom": 17.61, "magnetic_order": "none", "formation_energy_with_spin_orbit_eV_per_atom": -3.205, "band_gap_with_spin_orbit_eV": 4.93, "least_direct_gap_with_spin_orbit_eV": 5.47, "dimensions_of_bonding": 3, "is_polar": true, "nearest_neighbours_Å": {"Al–F": 1.74, "Sn–F": 2.22, "Cs–F": 2.98}, "neighbours": {"Cs": "9 F at 2.98 to 3.17 Å [2 more F at 3.72 Å]", "Al": "6 F (1 at 1.74, 4 at 1.82 and 1 at 1.89 Å) [AlF₆ octahedron, angles 81 to 94°]", "Sn": "5 F (1 at 2.22, 2 at 2.32 and 2 at 2.34 Å)", "F1": "1 Al at 1.74 Å and 1 Cs at 2.98 Å", "F2 and F3": "1 Al at 1.82 to 1.89 Å, 1 Sn at 2.22 to 2.32 Å (Al–F–Sn 93 to 110°) and 2 Cs at 3.14 to 3.17 Å", "F4": "1 Al at 1.82 Å, 1 Sn at 2.34 Å (Al–F–Sn 92°) and 1 Cs at 3.04 Å"}, "shortest_distances_of_other_pairs_Å": {"Al–Sn": 3.0}, "lowest_mixture_of_other_formulas": [{"formula": "CsAlF4", "space_group": "P-62m", "share_of_atoms": 0.667, "formation_energy_eV_per_atom": -3.653, "structure_is_from": "the Materials Project"}, {"formula": "SnF2", "space_group": "Pbcn", "share_of_atoms": 0.333, "formation_energy_eV_per_atom": -2.406, "structure_is_from": "our own calculations"}], "energy_above_that_mixture_meV_per_atom": 28}, "notes_on_the_results": {"notes": ["DFT reaches this structure both by itself and after a learned potential has taken the relaxation's first steps. No distortion of lower symmetry was looked for, except any that an order of spins or orbitals brings, so the crystal may be unstable against one.", "The crystal's relaxation began in space group P1 with 9 atoms in the primitive cell, and ended within 0.03 Å of the higher symmetry of space group Cm.", "Through its 6 F, Al shares a face with 1 Sn, and corners with 2 Sn. Through its 5 F, Sn shares a face with 1 Al, and corners with 2 Al. That count leaves out Cs.", "Another structure of this formula, one built by analogy with a form of CsCuAlF₆, in space group Cc, lies 28 meV per atom below the crystal. That structure has a formation energy of −3.237 eV per atom and 17.6 Å³ per atom, and is listed with 18 atoms in its primitive cell. On its own mesh of k-points, that structure's gap is 5.0 eV in r²SCAN.", "The SnF₂ in the mixture lies 4 meV per atom below a measured form, which is in space group C2/c (COD 1523455).", "No moments survive from a start with parallel spins.", "The band gap is indirect, from a point near k = (0.96, 0.32, −0.48) to the zone-boundary point k = (0, 0, 0.5). The least direct gap lies at the zone-boundary point k = (0.5, 0.5, 0). Here k is in the reciprocal axes of the conventional cell."]}, "run_times": {"relaxation_and_ground_state": ["The learned potential PET-MAD, first guess at the structure, which DFT may not use (9 atoms): 16 s on 4 vCPUs (AMD EPYC).", "r²SCAN single point, 3 runs (9 atoms): from 10 s (48 k-points) to 25 s (60 k-points, spin-polarised) on 4 vCPUs (Intel Xeon), summing to 60 s.", "r²SCAN relaxation, 2 runs (9 atoms): 11 s (280 k-points, 2 steps) and 23 s (60 k-points, 9 steps) on 16 vCPUs (Intel Xeon).", "r²SCAN relaxation (9 atoms, 48 k-points, 6 steps): 23 s on 4 vCPUs (Intel Xeon).", "r²SCAN single point with band energies (9 atoms, 60 k-points, bands at 198 k-points): 12 s on 16 vCPUs (Intel Xeon).", "r²SCAN single point with band energies, 2 runs (9 atoms, 60 k-points): 17 s (bands at 15 k-points) and 25 s (bands at 44 k-points) on 4 vCPUs (Intel Xeon).", "r²SCAN+SOC single point with band energies (9 atoms, 48 k-points, bands at 15 k-points): 8 s on 16 vCPUs (Intel Xeon).", "Together these used 24 vCPU-minutes."]}}